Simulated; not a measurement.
{"step": "Ti(CH3)CpCl2* + H* → TiCpCl2* + CH4*", "abbreviations": {"Cp": "cyclopentadienyl, C5H5"}, "face": "Al₃Ti(110)", "about": "Part of a network of reactions for the thermal atomic layer deposition of Al3Ti on itself. The slab was cut from the crystal at rev-vdW-DF2's lattice (a = 3.833, c = 8.610 Å), and is 8.1 Å thick, with its lowest 57% of atoms held and Al outermost. In rev-vdW-DF2 it had the lowest surface energy of 23 endings of 9 low-index faces that aren't polar, each in its smallest cell, at chemical potentials midway between those of the film's equilibria with its two neighbouring solids. In rev-vdW-DF2's tests of this slab with Cl, CO and an adatom, a finer k-mesh than the energies' moved an energy of adsorption by up to 0.03 eV (1.9%), a wider cell (where the site was the same) by 0.007 eV (0.5%), and more held layers by 0.07 eV (4.5%), where the percentages are of those energies' mean size.", "method": "Plane-wave PAW DFT in our DFT code. rev-vdW-DF2 made the structures and vibrations, from starts that learned potentials proposed, and r²SCAN+rVV10, optB88-vdW and RPBE are single points on those structures. optB88-vdW is close kin to rev-vdW-DF2, so their agreement shows little, and RPBE has no dispersion, so it binds large fragments too weakly. A star marks what is adsorbed. Each fragment is alone in its cell on a clean face, where a film that grows is crowded and rough. Energies are electronic, with no zero-point energy unless they say so. The slab is Al66Ti18, with its lowest 48 atoms held, in a cell of 1.40 nm² by 27.5 Å, with a dipole correction. Its k-mesh is 2×2 shifted for structures and 3×3 shifted for energies, which are extrapolated from a Gaussian smearing of 0.2 eV. Each energy had a search for lower electronic states. rev-vdW-DF2's also tested for a magnet, and the other methods have spin only where it found one. Wavenumbers are with the slab held still, so by the reduced mass the stretch of a bond to one of its atoms is too low, by up to about half where that atom is much the lighter. Reactants and products are each at their lowest found, and apart, from runs that aren't among those timed here. Atoms count as bonded within 1.22 times the sum of their covalent radii plus 0.1 Å, and hollows of different stacking aren't told apart.", "search": "The learned potential PET-MAD began 18 scans and 40 guesses with the bonds half made, and refined the lowest, which it also tried at 24 other places. Another learned potential climbed from 32 copies of the lowest tops. A second search began from a low pose of Ti(CH3)CpCl2* that DFT had relaxed. DFT tried 2 of the lowest paths, and a lower one may exist. Moves between sites and conformers are taken to be faster than the step. One calculator jumped between all these structures, which is the likely cause of any warning on its trajectory's energy.", "known_errors": ["Against 15 barriers of small molecules on Ru, Rh, Ir and NiAl, derived from measurements (three are those of functionals that match molecular beams, one of them RPBE), the mean absolute error was 0.41 eV (46% of the mean size) in rev-vdW-DF2, 0.50 (55%) in r²SCAN+rVV10, 0.35 (39%) in optB88-vdW and 0.16 (18%) in RPBE. On average rev-vdW-DF2 put the 7 from the gas 0.56 eV (77%) too low, the 5 splittings on the surface 0.29 eV (31%) too low and the 3 recombinations 0.28 eV (22%) too high. In rev-vdW-DF2, 29 differences between them of over 0.2 eV (0.87 on average) were 58% off, and 86% had the right sign. So rev-vdW-DF2 missed our pass mark (0.2 eV and 25%, with differences under 50% off and 85% right in sign). RPBE met it. Trends between faces are barely tested. No measured case had a halogen, a precursor or a large ligand, or was on Mo or a silicide.", "In all 26 whole reactions that were checked against tabulated enthalpies (of metal halides, carbonyls and RuO₄), all four methods put the way from the gaseous precursor to the film too far uphill, by a mean 1.6 to 1.9 eV a molecule (47% to 57% of the mean size). Their spread doesn't show this error, and how it's shared among the steps is unknown.", "A random 162 steps were searched again on PET-MAD alone, about three times as hard and from another seed. In rev-vdW-DF2 its top was over 0.1 eV lower (about 14% of a typical barrier) in 24, and that much higher in 11. Only 10 of the lower ones were converged saddles that lead to the products, and those were at most 0.5 eV lower.", "As a test of the program alone, VASP made r²SCAN+rVV10 single points on the same structures for 1099 steps of smaller fragments without spin. Its barriers differed from our DFT code's by a mean 0.004 eV (0.6% of their mean size), and by at most 0.03."], "outcome": "The top is a saddle that was converged on DFT's forces, with a negative curvature along its mode. DFT relaxations from its two sides gave the structures before and after it. Those could stop at 0.05 eV/Å, so either may be a shelf and no true minimum.", "top_above_the_reactants_eV": {"rev-vdW-DF2": 0.96, "r²SCAN+rVV10": 1.03, "optB88-vdW": 0.94, "RPBE": 0.64, "range": "0.39 eV, 44% of their mean size (0.09 eV without RPBE)"}, "reaction_energy_eV": {"rev-vdW-DF2": -1.14, "r²SCAN+rVV10": -1.35, "optB88-vdW": -1.15, "RPBE": -1.77, "range": "0.63 eV, 47% of their mean size (0.21 eV without RPBE)", "signs": "agree"}, "rates": {"about": "By transition-state theory, at kT/h over the highest in free energy of the top and the two sides, with no tunnelling, diffusion or count of equivalent paths. Where two fragments meet, a constant is per site, and is to be multiplied by both coverages. The adsorbate's atoms vibrate harmonically on a rigid slab, with imaginary modes and those under 50 cm⁻¹ raised to that, which understates the entropy of what is loosely bound.", "°C": [200, 300, 400], "forward": {"rev-vdW-DF2_zero_point_change_to_the_top_eV": 0.07, "rev-vdW-DF2_prefactor_over_the_top_at_300_°C_per_s": "2.8e+13", "log10_rate_constant_per_s": {"rev-vdW-DF2": [2.4, 4.3, 5.7], "r²SCAN+rVV10": [1.7, 3.8, 5.2], "optB88-vdW": [2.7, 4.6, 5.9], "RPBE": [5.9, 7.2, 8.1], "range": [4.2, 3.4, 2.9], "range_without_RPBE": [1.0, 0.8, 0.7]}}, "backward": {"rev-vdW-DF2_zero_point_change_to_the_top_eV": -0.09, "rev-vdW-DF2_prefactor_over_the_top_at_300_°C_per_s": "1.5e+10", "log10_rate_constant_per_s": {"rev-vdW-DF2": [-11.2, -7.5, -4.9], "r²SCAN+rVV10": [-14.2, -10.0, -7.0], "optB88-vdW": [-11.0, -7.4, -4.8], "RPBE": [-14.4, -10.2, -7.2], "range": [3.4, 2.8, 2.4], "range_without_RPBE": [3.2, 2.6, 2.2]}}}, "in_rev-vdW-DF2": {"apart": {"Ti(CH3)CpCl2*": "Ti to 4 Al and 1 Ti; C to 1 Al (×3); Cl to 1 Al (×2)", "H*": "H to 2 Al and 1 Ti", "TiCpCl2*": "Ti to 4 Al and 1 Ti; Cl to 1 Al (×2)", "CH4*": "no bond to the slab"}, "along_the_path": {"before": {"eV_against_the_top_on_the_structures_mesh": -0.39, "parting_Ti1–C2_Å": 2.17, "forming_C2–H18_Å": 2.36, "bonded": "Ti to 1 Al; Cl to 1 Al (×2); H to 1 Al"}, "top": {"eV_against_the_top_on_the_structures_mesh": 0.0, "parting_Ti1–C2_Å": 2.36, "forming_C2–H18_Å": 1.52, "bonded": "Ti to 2 Al; Cl to 1 Al (×2); H to 1 Al"}, "after": {"eV_against_the_top_on_the_structures_mesh": -2.07, "parting_Ti1–C2_Å": 5.44, "forming_C2–H18_Å": 1.1, "bonded": "Ti to 4 Al and 1 Ti; Cl to 1 Al (×2)"}}, "at_the_top": {"bonds_to_the_slab_Å": {"Ti1–Al(s)": [2.93, 3.08], "Cl16–Al(s)": [2.32], "Cl17–Al(s)": [2.37], "H18–Al(s)": [1.94]}, "own_bonds_Å": {"Ti1–C2": 2.36, "Ti1–C6": 2.4, "Ti1–C8": 2.42, "C6–C8": 1.42, "Ti1–C10": 2.44, "C8–C10": 1.42, "Ti1–C12": 2.43, "C10–C12": 1.41, "Ti1–C14": 2.4, "C6–C14": 1.41, "C12–C14": 1.42, "Ti1–Cl16": 2.6, "Ti1–Cl17": 2.53, "Ti1–H18": 1.81}, "bader_charge_e": -1.18, "bader_charges_e": {"Ti1": 1.5, "C2": -0.26, "C6": -0.12, "C8": -0.15, "C10": -0.16, "C12": -0.12, "C14": -0.13, "Cl16": -0.8, "Cl17": -0.79}, "work_function_eV": {"clean": 4.3, "with_it": 4.15}, "largest_move_of_a_slab_atom_Å": 0.24, "wavenumbers_cm-1": "952i 41 45 56 72 82 119 137 145 154 170 198 208 219 248 259 264 301 332 411 585 589 618 777 799 810 828 831 844 884 905 992 1007 1015 1053 1058 1133 1172 1249 1364 1369 1398 1408 1423 1437 1540 2940 3009 3048 3095 3114 3136 3151 3160", "structure_Å": "Ti1 0.00 0.00 2.33; C2 1.82 -0.91 3.53; H3 1.67 -0.27 4.41; H4 2.87 -0.81 3.23; H5 1.61 -1.95 3.79; C6 -0.49 1.33 4.27; H7 0.34 1.81 4.77; C8 -1.24 1.89 3.20; H9 -1.11 2.88 2.78; C10 -2.21 0.93 2.80; H11 -2.97 1.05 2.02; C12 -2.05 -0.21 3.62; H13 -2.65 -1.12 3.56; C14 -0.98 0.03 4.52; H15 -0.60 -0.67 5.26; Cl16 1.79 1.88 2.26; Cl17 -0.72 -2.42 2.22; H18 1.53 -0.93 2.04; Al(s) -1.42 -1.60 0.11; Al(s) 1.38 -1.41 0.16; Al(s) 1.34 2.63 0.12"}}, "doubts": ["Some of these results are doubtful; see the notes after them."], "notes_on_the_results": {"doubts": ["TiCpCl2* has a moment in r²SCAN+rVV10 that differs from rev-vdW-DF2's by over 2 μB, so that energy may include the slab's own magnetism."]}, "run_times": ["a search for a fragment's poses with the learned potential PET-MAD (101 atoms): 736 s on 16 vCPUs (AMD EPYC).", "a search for a step's saddles with the learned potential PET-MAD, 2 runs (102 atoms): 2,060 to 2,669 s each on 16 vCPUs (AMD EPYC).", "rev-vdW-DF2 search for a saddle and its ends in our DFT code, with the learned potential PET-MAD choosing the steps, 2 runs (102 atoms): 1,136 to 1,437 s each on 16 vCPUs (Intel Xeon).", "rev-vdW-DF2 relaxation of a slab in our DFT code (84 atoms): 22 s on 16 vCPUs (AMD EPYC).", "rev-vdW-DF2 single point on a slab in our DFT code, with a search for lower electronic states, 3 runs (84 to 102 atoms): 15 to 223 s each on 16 vCPUs (AMD EPYC).", "r²SCAN+rVV10 single point on a slab in our DFT code, with a search for lower electronic states, 2 runs (84 to 102 atoms): 85 to 261 s each on 16 vCPUs (AMD EPYC, Intel Xeon).", "optB88-vdW single point on a slab in our DFT code, with a search for lower electronic states, 2 runs (84 to 102 atoms): 29 to 46 s each on 16 vCPUs (AMD EPYC).", "RPBE single point on a slab in our DFT code, with a search for lower electronic states, 2 runs (84 to 102 atoms): 21 to 34 s each on 16 vCPUs (AMD EPYC).", "searches for saddles and their ends with a learned potential, and not DFT (102 atoms): 22 s on one shared H100.", "rev-vdW-DF2 force constants of an adsorbate by finite differences in our DFT code, 3 runs (102 atoms): 474 to 971 s each on 16 vCPUs (AMD EPYC, Intel Xeon)."]}